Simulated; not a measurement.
{"material": "CoPtO2", "space_group": "R-3m (166)", "method": "Plane-wave PAW DFT in our DFT code, on a perfect, fully ordered crystal, which may really be disordered, or stable only at another pressure or temperature. The main method, r²SCAN, relaxed it at 0 K within its space group, and searched its primitive cell for a lower electronic or magnetic state. Its Fermi surface is in r²SCAN, PBEsol, LAK (the meta-GGA of Lebeda, Aschebrock and Kümmel), HSE06 and r²SCAN with spin–orbit coupling, all from that structure and any moments, with no further search. Spin–orbit coupling is left out unless it's named. The interpolated bands were cut into sheets at a row of energies, for a thermal mean at 295 K, and Chambers's formula was summed over the electrons' semiclassical orbits on them, without magnetic breakdown. Except in any section on phonons, the scattering isn't calculated. Every state is assumed to have either the same mean free path λ or the same relaxation time, whose size then cancels from the weak-field Hall coefficient. The Hall tensors for assumed scattering in r²SCAN, PBEsol, LAK, HSE06 and r²SCAN with spin–orbit coupling, at 295 and 0 K, and any bands' parts of them, come instead from further runs, in which our own code summed the weak-field limit of Chambers's formula over the sheets' triangles, with no orbits. Those sheets were cut at the usual accuracy.", "definitions": "The Hall tensor R is that of E = (R B) × J, and is negative for electrons. Its mean is a third of its trace. The Hall density is 1/|eR|, from that mean, and counts the carriers only for a single round pocket. ρλ is the resistivity times an equal path, and its mean is that of the mean conductivity. The Hall mobility is the size of the mean R over the mean resistivity, so in an anisotropic metal it mixes directions. It's left out where the anisotropy is extreme, or puts it above the mobility for every choice of axes. The ballistic conductance is per area of the named plane. x lies along a, y in the plane of a and b, and z at right angles to both.", "tests": "Our tests, as shares of a Hall tensor's largest component (or of 0.5e-10 m³/C, if that is more), for assumed scattering: in the main method, finer meshes and sheets moved about 4,000 metals' tensors at 0 K by a median 0.3%, about one in 100 by over 10%, and the worst by 56%. Our own sum over the triangles stands in for the orbits where the usual sheets failed, where ρλ differs over tenfold between directions, or where the tensors at 0 and 295 K lie very far apart. In PBEsol, VASP with BoltzTraP2 repeated 131 cells of up to 8 atoms within a median 2.5% for equal paths and 5% for equal times, though a tenth were over about 20% off, and the worst 73%. The finer settings moved the mean transverse magnetoresistance at 100 T nm by a median 0.3% of itself and up to 20%, where it's over 0.001%. HSE06's k-mesh is twice as coarse as the others', and neither it nor the phonons' meshes were tested.", "lab_check": "Our Hall coefficients missed their lab check, which was fixed beforehand for equal paths. In 15 nonmagnetic compounds at room temperature, two of them silicides and none an aluminide, the main method's differed from the measured ones by a median 59%, with one sign wrong, and 5 of 14 elements' signs were wrong too. For equal times the compounds' differed by 57%, with no sign wrong. With the phonons' own scattering they differed by 39%, with no sign wrong, in the 14 that gave a value. Most of the measurements are of films or were read off figures, and three doubtful ones were left out. Other studies of three of our worst misses, which we looked for only afterwards, differ from those used by up to tenfold and lie nearer to ours, so these figures may overstate our errors up to twofold.", "doubts": ["Some of these results are doubtful; see the notes after them."], "with_the_phonons'_scattering": {"method": "The linearised Boltzmann equation was solved at 295 K, at each functional's own 0 K lattice and without spin–orbit coupling, with harmonic phonons and their couplings from density-functional perturbation theory. It leaves out thermal expansion, anharmonicity, defects and all other scattering. The mean free path is ρλ over the resistivity, averaged over three axes.", "doubts": ["Some of these results are doubtful; see the notes after them."], "by_method": {"r²SCAN": {"Hall_coefficient_1e-10_m3_C": {"field along a": -11.6, "field along c": -1.8, "mean": -8.35}, "resistivity_uohm_cm": {"along a": 2.34, "along c": 5140.0, "mean": 3.51}, "mean_free_path_nm": 63.9, "cell_lengths_A": [2.822, 2.822, 17.788]}, "PBEsol": {"Hall_coefficient_1e-10_m3_C": {"field along a": 15.3, "field along c": -1.25, "mean": 9.79}, "resistivity_uohm_cm": {"along a": 2.55, "along c": 2120.0, "mean": 3.82}, "mean_free_path_nm": 45.6, "cell_lengths_A": [2.809, 2.809, 17.701]}, "RPBE": {"Hall_coefficient_1e-10_m3_C": {"field along a": 11.7, "field along c": -1.09, "mean": 7.42}, "resistivity_uohm_cm": {"along a": 3.13, "along c": 959.0, "mean": 4.69}, "mean_free_path_nm": 39.3, "cell_lengths_A": [2.881, 2.881, 18.009]}}, "the_resistivity's_lab_check": "This method missed its lab check. At room temperature the main method differed from the measured phonon-limited resistivities of 10 compounds by a factor of 1.6 on average (7 too low). Studies of one compound can differ by 70%. It differed from 16 less certain values, most of which include defects' resistance, by a factor of 1.9 on average (15 too low).", "notes_on_the_results": {"doubts": ["In PBEsol and RPBE the resistivity hadn't converged with the scattering's mesh.", "With the phonons' scattering, the methods disagree on the mean Hall coefficient's sign.", "In r²SCAN that run's own Hall tensor for equal times differs from the sheets' by over 10% of the largest component."]}}, "Hall_coefficient_at_295_K_for_assumed_scattering_1e-10_m3_C": {"r²SCAN": {"equal_mean_free_paths": {"field along a": -1.63, "field along c": -1.74, "mean": -1.66}, "equal_relaxation_times": {"field along a": 0.289, "field along c": -3.04, "mean": -0.82}}, "PBEsol": {"equal_mean_free_paths": {"field along a": -6.78, "field along c": 0.401, "mean": -4.38}, "equal_relaxation_times": {"field along a": 27.9, "field along c": -2.25, "mean": 17.9}}, "LAK": {"equal_mean_free_paths": {"field along a": -1.79, "field along c": -2.13, "mean": -1.9}, "equal_relaxation_times": {"field along a": -2.52, "field along c": -3.24, "mean": -2.76}}, "HSE06": {"equal_mean_free_paths": {"field along a": -2.19, "field along c": -2.29, "mean": -2.22}, "equal_relaxation_times": {"field along a": 0.572, "field along c": -3.08, "mean": -0.646}}, "r²SCAN with spin–orbit coupling": {"equal_mean_free_paths": {"field along a": -0.812, "field along c": -2.21, "mean": -1.28}, "equal_relaxation_times": {"field along a": 0.371, "field along c": -2.19, "mean": -0.483}}}, "its_mean_for_equal_paths": {"sign": "All 5 methods with a value have it negative, though they share that assumption.", "range_across_methods_1e-10_m3_C": 3.1, "as_percent_of_their_mean_size": 140.0, "equal_times_give_the_opposite_sign_in": ["PBEsol"]}, "by_band_in_r²SCAN_for_equal_paths": {"about": "The bands near the Fermi level, upwards in energy, but for those with next to no part. Two that a screw axis sticks together on a face of the zone count as one.", "bands": [{"percent_of_the_conductivity": 0.8, "part_of_the_mean_Hall_coefficient_1e-10_m3_C": 0.142}, {"percent_of_the_conductivity": 99.2, "part_of_the_mean_Hall_coefficient_1e-10_m3_C": -1.8}]}, "magnetoresistance": {"about": "The rise of the resistivity in a field, in % and to no finer than 0.001, for equal paths. It depends only on the field times the path. A mean is over fields and currents along x, y and z. These values have no lab check.", "transverse_mean": {"r²SCAN": {"100 T nm": 0.27, "1000 T nm": 15.0}, "PBEsol": {"100 T nm": 1.1, "1000 T nm": 40.0}, "LAK": {"100 T nm": 0.21, "1000 T nm": 14.0}, "HSE06": {"100 T nm": 0.18, "1000 T nm": 14.0}, "r²SCAN with spin–orbit coupling": {"100 T nm": 0.23, "1000 T nm": 14.0}}, "longitudinal_mean": {"r²SCAN": {"1000 T nm": 0.53}, "PBEsol": {"100 T nm": 0.11, "1000 T nm": 6.1}, "LAK": {"100 T nm": 0.022, "1000 T nm": 0.3}, "HSE06": {"100 T nm": 0.023, "1000 T nm": 0.69}, "r²SCAN with spin–orbit coupling": {"100 T nm": 0.055, "1000 T nm": 1.0}}, "in_r²SCAN_at_100_T_nm": {"field along x": {"current along x": 0.0, "current along y": 0.0, "current along z": 0.46}, "field along y": {"current along x": 0.0, "current along y": 0.0, "current along z": 0.46}, "field along z": {"current along x": 0.36, "current along y": 0.36}}}, "Fermi_surface": {"r²SCAN": {"rho_lambda_1e-16_ohm_m2": {"along a": 14.7, "along c": 34800.0, "mean": 22.1}, "mean_speed_1e5_m_s": 10.5, "ballistic_conductance_1e15_S_m2": {"(0001)": 0.00876, "(10-10)": 0.413, "(11-20)": 0.448, "(10-11)": 0.409}}, "PBEsol": {"rho_lambda_1e-16_ohm_m2": {"along a": 13.9, "along c": 3340.0, "mean": 20.7}, "mean_speed_1e5_m_s": 8.67, "ballistic_conductance_1e15_S_m2": {"(0001)": 0.0129, "(10-10)": 0.443, "(11-20)": 0.476, "(10-11)": 0.439}}, "LAK": {"rho_lambda_1e-16_ohm_m2": {"along a": 15.0, "along c": 25800.0, "mean": 22.4}, "mean_speed_1e5_m_s": 11.0, "ballistic_conductance_1e15_S_m2": {"(0001)": 0.0102, "(10-10)": 0.405, "(11-20)": 0.442, "(10-11)": 0.402}}, "HSE06": {"rho_lambda_1e-16_ohm_m2": {"along a": 15.2, "along c": 12800.0, "mean": 22.8}, "mean_speed_1e5_m_s": 14.1, "ballistic_conductance_1e15_S_m2": {"(0001)": 0.0142, "(10-10)": 0.398, "(11-20)": 0.436, "(10-11)": 0.394}}, "r²SCAN with spin–orbit coupling": {"rho_lambda_1e-16_ohm_m2": {"along a": 15.0, "along c": 37200.0, "mean": 22.5}, "mean_speed_1e5_m_s": 9.79, "ballistic_conductance_1e15_S_m2": {"(0001)": 0.00829, "(10-10)": 0.402, "(11-20)": 0.44, "(10-11)": 0.399}}}, "at_0_K": {"Hall_coefficient_1e-10_m3_C": {"r²SCAN": {"equal_mean_free_paths": {"field along a": -1.6, "field along c": -2.19, "mean": -1.8}, "equal_relaxation_times": {"field along a": -1.0, "field along c": -3.06, "mean": -1.69}}}, "largest_change_of_a_component_with_finer_meshes_and_sheets_in_r²SCAN": {"equal_mean_free_paths": {"1e-10_m3_C": 0.076, "percent_of_the_largest_component": 3.5}, "equal_relaxation_times": {"1e-10_m3_C": 0.24, "percent_of_the_largest_component": 7.7}}}, "copper_calculated_likewise": {"Hall_coefficient_at_295_K_1e-10_m3_C": {"with_the_phonons'_scattering": {"r²SCAN": -0.399, "PBEsol": -0.389, "RPBE": -0.477}, "equal_mean_free_paths": {"r²SCAN": -0.357, "PBEsol": -0.358, "LAK": -0.35, "HSE06": -0.375}, "equal_relaxation_times": {"r²SCAN": -0.452, "PBEsol": -0.453, "LAK": -0.444, "HSE06": -0.472}}, "transverse_magnetoresistance_at_100_T_nm_percent": {"r²SCAN": 0.027, "PBEsol": 0.027, "LAK": 0.027, "HSE06": 0.028}}, "structure_in_r²SCAN": {"conventional_cell": {"lengths_A": [2.8224, 2.8224, 17.7883], "angles_deg": [90.0, 90.0, 120.0]}, "primitive_vectors_A": [[1.4112, 0.8147, 5.9294], [-1.4112, 0.8147, 5.9294], [0.0, -1.6295, 5.9294]], "fractional_sites": [["Co", 0.0, 0.0, 0.0], ["Pt", 0.5, 0.5, 0.5], ["O", 0.3877, 0.3877, 0.3877], ["O", 0.6123, 0.6123, 0.6123]]}, "notes_on_the_results": {"doubts": ["The mean Hall coefficient's sign depends on the scattering: r²SCAN's for equal paths is the opposite of that for the phonons' own scattering in PBEsol and RPBE, and so may be wrong.", "At 0 K, finer settings move r²SCAN's Hall tensor for equal times by over 5% of its largest component.", "In r²SCAN its ρλ differs 2400-fold between directions, so a polycrystal's Hall coefficient can lie far from this mean.", "In r²SCAN, PBEsol, LAK, HSE06 and r²SCAN with spin–orbit coupling it conducts so poorly in some direction that the Hall components with the current or the Hall voltage along it, and so their mean, may be numerically unsure."]}, "run_times": ["r²SCAN relaxation of the crystal, with a search for lower electronic states, in our DFT code (4 atoms): 644 s on 16 vCPUs (Intel Xeon).", "r²SCAN Fermi sheets at 295 K, with their orbits in a magnetic field, in our DFT code (4 atoms): 49 s on 16 vCPUs (Intel Xeon).", "r²SCAN Fermi sheets at 0 K, with their orbits in a magnetic field, in our DFT code, 2 runs (4 atoms): 46 to 156 s each on 16 vCPUs (Intel Xeon).", "PBEsol Fermi sheets at 295 K, with their orbits in a magnetic field, in our DFT code (4 atoms): 180 s on 16 vCPUs (Intel Xeon).", "LAK Fermi sheets at 295 K, with their orbits in a magnetic field, in our DFT code (4 atoms): 24 s on 16 vCPUs (AMD EPYC).", "HSE06 Fermi sheets at 295 K, with their orbits in a magnetic field, in our DFT code (4 atoms): 142 s on 16 vCPUs (Intel Xeon).", "r²SCAN with spin–orbit coupling Fermi sheets at 295 K, with their orbits in a magnetic field, in our DFT code (4 atoms): 128 s on 16 vCPUs (Intel Xeon).", "r²SCAN phonons and their Hall coefficient, in our DFT code (4 atoms): 4,932 s on 32 vCPUs (Intel Xeon).", "PBEsol relaxation of the crystal, with a search for lower electronic states, in our DFT code (4 atoms): 277 s on 32 vCPUs (Intel Xeon).", "PBEsol phonons and their Hall coefficient, in our DFT code (4 atoms): 2,425 s on 32 vCPUs (Intel Xeon).", "RPBE relaxation of the crystal, with a search for lower electronic states, in our DFT code (4 atoms): 179 s on 32 vCPUs (Intel Xeon).", "RPBE phonons and their Hall coefficient, in our DFT code (4 atoms): 1,643 s on 32 vCPUs (Intel Xeon).", "r²SCAN Fermi sheets at 295 K, for the sum over their triangles, in our DFT code (4 atoms): 290 s on 16 vCPUs (Intel Xeon).", "PBEsol Fermi sheets at 295 K, for the sum over their triangles, in our DFT code (4 atoms): 203 s on 16 vCPUs (Intel Xeon).", "LAK Fermi sheets at 295 K, for the sum over their triangles, in our DFT code (4 atoms): 81 s on 16 vCPUs (Intel Xeon).", "HSE06 Fermi sheets at 295 K, for the sum over their triangles, in our DFT code (4 atoms): 715 s on 16 vCPUs (Intel Xeon).", "r²SCAN with spin–orbit coupling Fermi sheets at 295 K, for the sum over their triangles, in our DFT code (4 atoms): 472 s on 16 vCPUs (Intel Xeon).", "r²SCAN Fermi sheets at 0 K, for the sum over their triangles, in our DFT code (4 atoms): 38 s on 16 vCPUs (AMD EPYC)."]}